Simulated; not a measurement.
{"formula": "SrMg2Au2Zn2", "space_group": "R-3m", "property": "relaxed structure and formation energy", "method": {"name": "r²SCAN", "program": "our DFT code", "known_error": "On alloys and other crystals with few anions or none in our tests, it missed measured formation enthalpies by 0.05 eV per atom and volumes by 1.5% on average. Its competing phases and elements may have used any of our builds. Put on one zero, their energies agreed within 0.13 meV per atom in nine of ten, but about one magnetic run in fifty ended in another state."}, "notes": ["A learned potential took the relaxation's first steps, and DFT finished it. No distortion of lower symmetry was looked for, except any that an order of spins or orbitals brings, so the crystal may be unstable against one.", "The values with spin–orbit coupling rest on a further run, with no atom moved. All the others leave it out. In our tests on six compounds, our DFT code and VASP differed by 0.01 eV per atom on average in the coupling's effect on the formation energy.", "The hull is built from a list of measured and predicted phases of these elements, in the same method. Most of those were relaxed by a learned potential and then loosely by DFT, which in a few left the potential's cell as it was.", "In our tests the cohesive energies of 22 transition metals missed by 0.4 eV per atom on average, and a compound carries its elements' errors in proportion.", "The states at the Fermi level are averaged over about 0.1 eV.", "The formation energy is relative to fcc Sr (ferromagnetic in r²SCAN, unlike the real metal; the moments lower that metal by about 8 meV per Sr atom), hcp Mg, fcc Au and hcp Zn.", "Our list of phases has no other structure of this formula, so none was compared."], "values": {"formation_energy_eV_per_atom": -0.5, "energy_above_hull_meV_per_atom": 25, "cohesive_energy_eV_per_atom": 2.64, "band_gap_eV": 0.0, "states_at_fermi_level_per_eV_per_atom": 0.44, "unenhanced_sommerfeld_coefficient_mJ_per_K2_per_mol_of_atoms": 1.04, "density_g_per_cm3": 7.26, "volume_Å3_per_atom": 21.59, "magnetic_order": "none", "formation_energy_with_spin_orbit_eV_per_atom": -0.518, "band_gap_with_spin_orbit_eV": 0.0, "states_at_fermi_level_with_spin_orbit_per_eV_per_atom": 0.47, "dimensions_of_bonding": 3, "is_polar": false, "nearest_neighbours_Å": {"Au–Zn": 2.62, "Mg–Au": 2.76, "Sr–Mg": 3.41}, "neighbours": {"Sr": "2 Mg at 3.41 Å, 6 Zn at 3.45 Å and 6 Au at 3.50 Å", "Mg": "4 Au (1 at 2.76 and 3 at 2.83 Å), 3 Zn at 2.86 Å, 3 Mg at 3.11 Å and 1 Sr at 3.41 Å", "Au": "3 Zn at 2.62 Å, 4 Mg (1 at 2.76 and 3 at 2.83 Å) and 3 Sr at 3.50 Å", "Zn": "3 Au at 2.62 Å, 3 Mg at 2.86 Å and 3 Sr at 3.45 Å"}, "shortest_distances_of_other_pairs_Å": {"Zn–Zn": 4.0}, "lowest_mixture_of_other_formulas": [{"formula": "SrMg2Au2", "space_group": "I4/mmm", "share_of_atoms": 0.297, "formation_energy_eV_per_atom": -0.664, "structure_is_from": "OQMD"}, {"formula": "SrMgAu2Zn2", "space_group": "P-3m1", "share_of_atoms": 0.294, "formation_energy_eV_per_atom": -0.562, "structure_is_from": "Alexandria"}, {"formula": "Sr2Mg12Au7", "space_group": "P-6", "share_of_atoms": 0.206, "formation_energy_eV_per_atom": -0.567, "structure_is_from": "Alexandria"}, {"formula": "Sr4Zn51", "space_group": "R-3", "share_of_atoms": 0.202, "formation_energy_eV_per_atom": -0.219, "structure_is_from": "the Materials Project"}], "energy_above_that_mixture_meV_per_atom": 25}, "structure": {"cell": {"a": 4.529, "c": 25.516}, "sites": [["Sr", "3a", 0, 0, 0], ["Mg", "6c", 0, 0, 0.1338], ["Au", "6c", 0, 0, 0.2419], ["Zn", "6c", 0, 0, 0.4217]], "relaxed_in": "r²SCAN", "before_relaxation": {"source": "a calculated one from the Alexandria database", "space_group": "R-3m", "cell": {"a": 4.554, "c": 26.071}, "sites": [["Sr", "3a", 0, 0, 0], ["Mg", "6c", 0, 0, 0.1341], ["Au", "6c", 0, 0, 0.2424], ["Zn", "6c", 0, 0, 0.4193]]}}, "notes_on_the_results": {"notes": ["No lower state came from starting with parallel spins."]}, "run_times": {"relaxation_and_ground_state": ["The learned potential PET-MAD, first guess at the structure, which DFT may not use (7 atoms): 17 s on 4 vCPUs (AMD EPYC).", "Our DFT code, r²SCAN single point, 5 runs (7 atoms): from 7 s (64 k-points, spin-polarised) to 14 s (722 k-points) on 4 vCPUs (AMD EPYC), summing to 52 s.", "Our DFT code, r²SCAN relaxation (7 atoms, 256 k-points, 4 steps): 14 s on 4 vCPUs (AMD EPYC).", "Our DFT code, r²SCAN relaxation (7 atoms, 722 k-points, 5 steps): 12 s on 16 vCPUs (AMD EPYC).", "Our DFT code, r²SCAN single point with band energies (7 atoms, 338 k-points, bands at 156 k-points): 15 s on 4 vCPUs (AMD EPYC).", "Our DFT code, r²SCAN single point with density of states (7 atoms, 196 k-points, 1,568-point k-mesh for the density of states): 14 s on 4 vCPUs (AMD EPYC).", "Our DFT code, r²SCAN+SOC single point with density of states (7 atoms, 196 k-points, 1,568-point k-mesh for the density of states): 19 s on 16 vCPUs (AMD EPYC).", "Together these used 16 vCPU-minutes."]}}